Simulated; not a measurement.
{"formula": "C18H15NO6", "space_group": "P-1", "property": "refractive index and optical absorption", "method": {"name": "r²SCAN+rVV10 by independent particles, moved to HSE06's gap, without excitons, local fields, phonons or spin–orbit coupling", "program": "dft", "known_error": "In our tests on three crystals of molecules or rare-gas atoms the refractive index was 6 to 9% too high, partly because their relaxed cells are denser than the measured ones."}, "notes": ["Local fields, which are strong in a molecule or a molecular ion, would lower the index most along its bonds, and can halve the birefringence, though they hardly changed a carbonate's.", "The onsets rest on HSE06's gap, which is too narrow in such crystals, and leave out excitons, which lower a real edge and so take back much of that error, or reverse it. In our two tests, that gap lay 0.3 and 0.4 eV above the measured edge of absorption.", "Coordinates of k are in the reciprocal axes of the conventional cell.", "The remaining notes are on the crystal's structure and ground state.", "In a crystal of molecules, the gap in r²SCAN+rVV10 was typically 35 to 45% narrower than by G₀W₀ in our tests."], "values": {"refractive_index_at_long_wavelengths": 1.72, "electronic_permittivity": 2.96, "refractive_index_at_589_nm": 1.76, "refractive_index_at_589_nm_by_polarisation": {"at 33° from b": 1.58, "at 39° from a": 1.83, "at 52° from a": 1.85}, "birefringence_at_long_wavelengths": 0.24, "birefringence_at_589_nm": 0.272, "abbe_number": 28, "onset_of_direct_absorption_at_1_per_μm_eV": 3.84, "onset_above_band_gap_eV": 0.19, "onset_of_direct_absorption_at_10_per_μm_eV": 4.53, "direct_absorption_at_589_nm_per_μm": 0, "efficiency_of_an_ideal_solar_cell_0.5_μm_thick_by_direct_absorption_percent": 0.3}, "structure": {"cell": {"a": 8.084, "b": 8.419, "c": 12.417, "alpha": 90.38, "beta": 77, "gamma": 62.9}, "sites": [["C", "2i", 0.022, 0.2775, 0.4601], ["C", "2i", 0.0655, 0.3427, 0.3607], ["C", "2i", 0.0914, 0.9287, 0.2377], ["C", "2i", 0.1065, 0.3112, 0.9056], ["C", "2i", 0.1161, 0.1459, 0.633], ["C", "2i", 0.1342, 0.7303, 0.9673], ["C", "2i", 0.1494, 0.2227, 0.528], ["C", "2i", 0.2364, 0.3521, 0.3278], ["C", "2i", 0.3009, 0.8654, 0.2003], ["C", "2i", 0.3196, 0.2342, 0.497], ["C", "2i", 0.3158, 0.2453, 0.8679], ["C", "2i", 0.3601, 0.2976, 0.3974], ["C", "2i", 0.3995, 0.9293, 0.0989], ["C", "2i", 0.416, 0.3085, 0.7684], ["C", "2i", 0.4261, 0.8908, 0.2715], ["C", "2i", 0.4419, 0.2692, 0.9417], ["C", "2i", 0.4602, 0.666, 0.1592], ["C", "2i", 0.4761, 0.0452, 0.8296], ["H", "2i", 0.0093, 0.0749, 0.2593], ["H", "2i", 0.0332, 0.6134, 0.6922], ["H", "2i", 0.0358, 0.8899, 0.1756], ["H", "2i", 0.1099, 0.7322, 0.5159], ["H", "2i", 0.1458, 0.8465, 0.9367], ["H", "2i", 0.1735, 0.6299, 0.8975], ["H", "2i", 0.2259, 0.6717, 0.0236], ["H", "2i", 0.2717, 0.4017, 0.2504], ["H", "2i", 0.322, 0.0243, 0.047], ["H", "2i", 0.3417, 0.4043, 0.7156], ["H", "2i", 0.3717, 0.9553, 0.357], ["H", "2i", 0.3824, 0.3339, 0.0275], ["H", "2i", 0.419, 0.1917, 0.5491], ["H", "2i", 0.4351, 0.55, 0.1544], ["H", "2i", 0.4453, 0.9325, 0.8264], ["O", "2i", 0.0152, 0.5561, 0.1212], ["O", "2i", 0.0564, 0.8474, 0.338], ["O", "2i", 0.0647, 0.2057, 0.976], ["O", "2i", 0.2354, 0.0825, 0.6862], ["O", "2i", 0.3713, 0.708, 0.5643], ["O", "2i", 0.3973, 0.6882, 0.734], ["N", "2i", 0.4569, 0.6986, 0.636]], "relaxed_in": "r²SCAN+rVV10", "starting_structure": "a measured one from the Crystallography Open Database"}, "ground_state": {"method": "r²SCAN+rVV10", "program": "dft", "energy_above_hull_meV_per_atom": 431, "magnetic_order": "none"}, "notes_on_the_results": {"notes": ["Every transition is moved up by 1.13 eV, which makes the least direct gap 3.65 eV, as in HSE06. That is also its band gap.", "The transition across r²SCAN+rVV10's least direct gap, at a point near k = (0.46, 0.08, 0.6), is forbidden or nearly so: its Kane energy 2|p|²/m is under 0.01 eV. The first transition at that point whose mean Kane energy is 1 eV or more lies 1.97 eV higher.", "Some polarisation reaches 1 per μm at 3.73 eV, and at 4.22 eV all of them do, a spread of 0.49 eV. The first polarisation lies at 20° from c and the last nearly perpendicular to the ac plane, 65° apart. In between, the strongest absorption falls back to 1.3 per μm, at 3.82 eV.", "Up to 11 eV, the mean ε₂, smoothed by 0.1 eV, has 5 peaks, of which the lowest in energy and the most prominent are 1.5 at 5.2 eV, 2.7 at 5.9 eV, 1.9 at 7.2 eV and 1.3 at 7.7 eV.", "The remaining notes are on the crystal's structure and ground state.", "Its volume ends 5% smaller than in the measured structure from which it began. The calculation leaves out thermal and zero-point expansion."]}, "run_times": {"this_property": ["HSE06 single point with band energies (80 atoms, 12 k-points, bands at 7 k-points): 58 s on 32 vCPUs (Intel Xeon).", "r²SCAN+rVV10 single point with independent-particle optics (80 atoms, 32 k-points, 311 bands, k·p interpolation between the k-points): 51 s on 16 vCPUs (AMD EPYC).", "r²SCAN+rVV10 single point with independent-particle optics (80 atoms, 32 k-points, 1 k-point for the optics, 109 empty bands): 1.8 min on 16 vCPUs (Intel Xeon).", "Together these used 73 vCPU-minutes."]}}